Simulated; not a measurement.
{"formula": "MgHgS2", "space_group": "P3m1", "property": "spontaneous polarisation and its reversal", "method": {"name": "r²SCAN, with a search for a non-polar structure from which the Berry phase could be followed, at 0 K", "program": "The DFT code, with our own scripts for that search"}, "notes": ["The reference was relaxed with its symmetry held, and is given with its own axes, origin and order of sites.", "The values leave out spin–orbit coupling."], "caution": "Some of these results are doubtful; see the notes after them.", "structure": {"cell": {"a": 4.109, "c": 6.657}, "sites": [["Mg", "1a", 0, 0, 0], ["Hg", "1b", "1/3", "2/3", 0.489], ["S", "1a", 0, 0, 0.6307], ["S", "1b", "1/3", "2/3", 0.1045]], "relaxed_in": "r²SCAN", "starting_structure": "a calculated one from the Open Quantum Materials Database"}, "values": {"spontaneous_polarisation_μC_per_cm2": null, "switching_barrier_upper_bound_meV_per_atom": null, "polar_well_depth_upper_bound_meV_per_atom": null, "ideal_switching_field_upper_bound_MV_per_cm": null, "reference_energy_above_the_crystal_meV_per_atom": 97.7, "reference_structure": {"space_group": "P-6m2", "cell": {"a": 4.333, "c": 5.795}, "sites": [["Mg", "1a", 0, 0, 0], ["Hg", "1d", "1/3", "2/3", 0.5], ["S", "1b", 0, 0, 0.5], ["S", "1c", "1/3", "2/3", 0]]}}, "ground_state": {"method": "r²SCAN", "program": "dft", "energy_above_hull_meV_per_atom": 40, "magnetic_order": "none"}, "notes_on_the_results": {"notes": ["No polarisation or barrier is given. The reference is a non-polar structure halfway to the reversed crystal, but it has no gap, or one under 0.15 eV, in r²SCAN (whose gaps are usually too narrow). Routes that move the atoms far, as a large turn of a group does, or that shear the cell much, as sliding layers do, aren't tried.", "With no path to it, a reference this high says little of how firmly the crystal is polar, and no depth is given for the polar well.", "The remaining notes are on the crystal's structure and ground state.", "Another structure of this formula, one from Alexandria in space group Pna2_1, lies 5 meV per atom below the crystal.", "Without spin–orbit coupling, a narrow gap in r²SCAN of a compound of Sb, Te, Hg or Tl can be too wide as well as too narrow."], "on_the_method": {"known_error": "In our tests on eight crystals a second program repeated the reference's energy within about 4 meV per atom, but those references all had sound paths to their crystals, and lay less than 200 meV per atom above them."}}, "run_times": {"this_property": ["r²SCAN relaxation, 2 runs (4 atoms): 23 s (144 k-points, 10 steps) and 28 s (567 k-points, 6 steps) on 4 vCPUs (AMD EPYC).", "r²SCAN relaxation (4 atoms, 2,700 k-points, 4 steps): 11 s on 16 vCPUs (AMD EPYC).", "Together these used 6.3 vCPU-minutes."]}}